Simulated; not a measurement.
{"material": "amorphous SiO₂/largely crystalline HfO₂ with an oxide layer of 75% Al and 25% Ga", "family": "dipole layers between amorphous silica and largely crystalline hafnia", "design": {"dopant": "Ga", "codopant": "Al", "share": 75}, "added_cations_1e14_per_cm2": {"Al": 5.44, "Ga": 1.81}, "method": "Learned potentials made this structure. NEP89 quenched the two films, and PET-MAD relaxed them, and then, with every mass set to 25 u, melted the middle of the stack at 5000 K, held it at 3200 K for 4.5 ps, cooled it to 1400 K in 9 ps and then to 100 K, and relaxed it. r²SCAN at 500 eV (PAW, Γ point, dipole correction) then relaxed it for up to 12 steps, towards 0.12 eV/Å. Atoms tagged 0 stayed where the potentials put them, and those tagged 2 moved as one body. The undoped stacks' and crystalline oxides' values were calculated beforehand in the DFT code, with the same PAW files. A threshold shift is the vacuum step of a blank, which is the same stack with a layer of HfO₂, less this stack's.", "check_against_measurements": "This method missed its check: for six elements, differences between mean shifts were 0.32 V off, where 0.25 was allowed and predicting no change gives 0.44. That supports a large change's direction, and not its size. The other quantities are unchecked. Measured with Al alone, in other stacks: +40 mV for each 10¹⁴/cm² (Suarez-Segovia et al., IEEE Electron Device Letters), and +0.12 V for 0.56 nm of its oxide (Zheng et al., IEEE Transactions on Electron Devices, 2022). No measured shift was compared for Ga.", "limits": "There is no silicon channel, gate metal or fixed charge, and the layer was put at the interface by hand. The potentials have no explicit long-range electrostatics. PET-MAD's energies favour large dipoles more than r²SCAN's do, so it probably exaggerates differences between layers. The slab's free faces can set its gap. The melt's height is fixed by an assumed volume for each oxide, which the added thickness mostly repeats.", "note": "This is one small glass. Its step scatters from glass to glass by 0.6 to 1.2 V, depending on the layer, so only the mean of many is a prediction. A state's shares are as the DFT code divides it among the atoms, and another division would give other shares.", "zero_of_the_shifts": "The blank only adds HfO₂ to HfO₂, which should shift nothing, yet its vacuum step lies 0.26 ± 0.05 V from that of the stack with no layer, for an unknown cause. So the zero of these shifts is unsure by about that much, and those from the blank were mostly more negative than the measured ones.", "threshold_shift_of_all_cells_V": {"mean": 0.193, "standard_error": 0.076, "cells": 128, "mean_from_the_stack_with_no_layer": 0.458}, "r2SCAN": {"vacuum_step_hafnia_less_silica_eV": -0.843, "slab_gap_eV": 4.392, "highest_filled_state_shares": {"O": 0.94, "Si": 0.0, "Hf": 0.04, "Al": 0.02, "Ga": 0.0}, "lowest_empty_state_shares": {"O": 0.47, "Si": 0.02, "Hf": 0.47, "Al": 0.02, "Ga": 0.02}, "threshold_shift_V": -0.387, "largest_force_left_eV_per_angstrom": 0.322, "dopants": {"Al": {"effective_coordination_number": 4.41, "oxygen_bond_angstrom": 1.815, "share_of_its_oxygens_on_Si": 0.29, "share_of_its_oxygens_on_Hf": 0.67}, "Ga": {"effective_coordination_number": 4.2, "oxygen_bond_angstrom": 1.879, "share_of_its_oxygens_on_Si": 0.44, "share_of_its_oxygens_on_Hf": 0.67}}, "Si_O_Si_bridges": 43, "oxygens_on_one_Si": 10, "O_O_bonds": 0}, "structure_from_the_learned_potentials": {"cell_angstrom": [10.5, 10.5, 28.0], "elements": "O Si O O Si Si O O O O O Si O Si O Si O O Si O O O O Si Si O Si O Si O Si O O O Si Si O O Si O O O Si O Si O Si Si Si O O O Si Si O O O Si O O O O O O O Si O O O O O O O O O Hf Hf O O O O O O O O Hf O O O O O O O Hf O O O O O O Hf Hf O O O O Hf O Hf Hf O O O Hf Hf O O O O Hf O O O Hf O Hf O O O Hf Hf Hf O Hf O Hf O Hf Hf Hf Hf O O Hf Al O O Al O Al O O Al O O Ga O Al O O O Al Ga O", "tags": "10000011001001100010110110111100101010111001000100110000111000100000101021221112222212211222121221111221111112211112122111212222222222111122111111111111111111111111", "positions_angstrom": [[8.445, 9.243, 9.442], [5.124, 1.172, 6.031], [5.323, 3.706, 8.369], [8.865, 1.651, 5.734], [7.66, 2.62, 6.253], [10.136, 1.412, 6.704], [6.357, 9.78, 14.152], [4.006, 0.32, 10.126], [8.237, 4.099, 6.001], [4.528, 6.225, 8.375], [6.97, 4.128, 12.837], [8.641, 9.618, 7.861], [7.549, 8.554, 5.01], [4.752, 1.387, 11.036], [3.641, 2.486, 11.427], [0.167, 6.698, 8.395], [8.772, 8.165, 7.159], [3.753, 8.69, 8.836], [2.928, 10.0, 9.254], [9.89, 0.076, 7.583], [9.462, 4.394, 9.856], [5.441, 0.788, 12.426], [0.75, 8.021, 7.599], [6.155, 5.168, 13.752], [1.413, 9.738, 11.94], [2.434, 0.303, 7.895], [7.488, 8.247, 10.345], [8.049, 6.756, 10.694], [2.559, 3.6, 10.888], [3.318, 4.475, 9.782], [5.025, 7.752, 8.42], [9.002, 6.321, 5.191], [6.02, 1.892, 10.135], [10.246, 2.674, 7.733], [9.539, 1.406, 11.888], [6.013, 2.256, 8.566], [8.109, 0.84, 12.491], [3.163, 4.462, 6.972], [10.224, 2.999, 9.433], [2.202, 4.435, 12.237], [7.071, 9.108, 11.66], [3.552, 1.296, 5.651], [1.809, 5.321, 6.67], [2.719, 10.106, 12.863], [9.44, 5.14, 6.219], [1.423, 5.681, 8.223], [2.34, 0.419, 6.285], [9.407, 5.832, 10.699], [8.935, 7.883, 5.551], [7.305, 10.165, 7.137], [1.736, 9.659, 10.331], [0.185, 0.292, 12.125], [4.047, 4.688, 8.364], [1.264, 8.144, 6.05], [5.156, 1.198, 7.669], [0.493, 4.634, 5.949], [6.143, 7.981, 9.523], [6.838, 10.313, 12.701], [9.47, 1.817, 10.306], [9.471, 5.82, 7.697], [0.996, 1.225, 5.88], [10.416, 8.448, 5.146], [4.558, 4.685, 14.064], [2.024, 6.709, 5.803], [6.22, 2.295, 5.541], [6.49, 9.203, 6.089], [7.465, 2.416, 7.857], [5.609, 8.139, 6.944], [10.409, 6.898, 9.947], [2.268, 9.375, 5.763], [1.23, 3.013, 10.123], [5.518, 10.246, 5.354], [4.448, 5.012, 22.94], [9.422, 7.102, 14.617], [6.932, 10.261, 21.173], [8.407, 3.262, 22.56], [5.528, 7.939, 15.202], [2.733, 7.163, 17.991], [0.322, 6.804, 17.238], [1.682, 3.258, 21.174], [4.45, 8.51, 22.937], [6.93, 3.263, 21.177], [9.655, 3.27, 20.972], [4.45, 1.511, 22.937], [3.519, 7.114, 13.741], [5.818, 5.012, 21.467], [4.408, 10.264, 20.98], [5.567, 3.439, 17.157], [9.895, 5.542, 12.17], [1.683, 6.758, 21.176], [2.008, 1.506, 22.987], [9.702, 1.514, 22.926], [5.621, 1.513, 19.232], [0.569, 5.009, 21.459], [0.344, 8.554, 19.268], [7.262, 8.513, 22.988], [2.007, 5.006, 22.989], [8.362, 2.687, 18.004], [0.873, 3.415, 17.243], [2.844, 9.865, 18.0], [1.785, 5.357, 17.669], [0.572, 8.508, 21.457], [4.404, 6.764, 20.982], [5.368, 8.488, 19.378], [0.013, 10.054, 17.152], [4.946, 6.463, 16.653], [10.016, 3.216, 18.746], [3.215, 4.924, 18.967], [4.545, 6.676, 18.793], [0.573, 1.508, 21.456], [7.263, 1.511, 22.987], [7.318, 2.019, 15.062], [8.612, 5.5, 17.775], [4.641, 10.273, 18.442], [4.468, 0.676, 14.709], [2.008, 8.51, 22.988], [3.168, 2.158, 18.114], [6.932, 6.761, 21.178], [1.685, 10.259, 21.171], [8.475, 5.936, 15.824], [7.736, 0.051, 17.672], [9.351, 4.342, 14.732], [9.701, 5.014, 22.933], [4.532, 3.3, 18.919], [9.703, 8.51, 22.928], [8.408, 6.76, 22.561], [4.403, 3.267, 20.982], [9.655, 6.762, 20.972], [7.261, 5.011, 22.99], [3.153, 3.257, 22.566], [8.409, 10.26, 22.558], [5.82, 1.511, 21.466], [9.658, 10.262, 20.972], [3.155, 10.258, 22.563], [5.536, 9.006, 17.052], [6.91, 1.866, 16.961], [3.946, 9.33, 15.035], [9.591, 6.804, 18.875], [3.154, 6.758, 22.566], [5.821, 8.512, 21.465], [9.526, 10.206, 18.782], [0.385, 5.078, 19.304], [5.687, 5.098, 19.361], [1.438, 8.68, 17.273], [7.231, 8.85, 17.433], [2.929, 1.757, 15.202], [2.996, 4.383, 16.271], [0.509, 7.307, 14.12], [5.152, 0.849, 16.537], [0.027, 4.5, 13.374], [1.5, 8.318, 15.238], [1.086, 8.295, 12.701], [2.942, 5.466, 13.552], [6.757, 4.901, 15.285], [1.243, 5.624, 14.165], [8.134, 3.162, 13.928], [8.313, 8.352, 18.729], [2.704, 8.655, 13.942], [7.388, 7.684, 16.121], [6.212, 6.764, 13.657], [0.11, 1.429, 19.324], [2.431, 2.663, 16.618], [4.86, 4.722, 16.046], [9.772, 2.757, 12.836]]}, "structure_after_r2SCAN": {"cell_angstrom": [10.5, 10.5, 28.0], "elements": "O Si O O Si Si O O O O O Si O Si O Si O O Si O O O O Si Si O Si O Si O Si O O O Si Si O O Si O O O Si O Si O Si Si Si O O O Si Si O O O Si O O O O O O O Si O O O O O O O O O Hf Hf O O O O O O O O Hf O O O O O O O Hf O O O O O O Hf Hf O O O O Hf O Hf Hf O O O Hf Hf O O O O Hf O O O Hf O Hf O O O Hf Hf Hf O Hf O Hf O Hf Hf Hf Hf O O Hf Al O O Al O Al O O Al O O Ga O Al O O O Al Ga O", "tags": "10000011001001100010110110111100101010111001000100110000111000100000101021221112222212211222121221111221111112211112122111212222222222111122111111111111111111111111", "positions_angstrom": [[8.466, 9.216, 9.43], [5.124, 1.172, 6.031], [5.323, 3.706, 8.369], [8.865, 1.651, 5.734], [7.66, 2.62, 6.253], [10.136, 1.412, 6.704], [6.314, 9.699, 13.99], [3.952, 0.33, 10.082], [8.237, 4.099, 6.001], [4.528, 6.225, 8.375], [7.136, 4.174, 12.345], [8.641, 9.618, 7.861], [7.549, 8.554, 5.01], [4.72, 1.387, 10.962], [3.626, 2.475, 11.403], [0.167, 6.698, 8.395], [8.772, 8.165, 7.159], [3.753, 8.69, 8.836], [2.91, 9.986, 9.204], [9.89, 0.076, 7.583], [9.489, 4.377, 9.853], [5.401, 0.737, 12.316], [0.75, 8.021, 7.599], [6.214, 5.176, 13.206], [1.317, 9.651, 11.71], [2.434, 0.303, 7.895], [7.503, 8.209, 10.309], [8.056, 6.717, 10.653], [2.501, 3.544, 10.869], [3.284, 4.454, 9.789], [5.025, 7.752, 8.42], [9.002, 6.321, 5.191], [6.016, 1.876, 10.121], [10.246, 2.674, 7.733], [9.511, 1.342, 11.742], [6.013, 2.256, 8.566], [8.07, 0.817, 12.311], [3.163, 4.462, 6.972], [10.209, 2.974, 9.399], [1.997, 4.23, 12.284], [7.06, 9.081, 11.581], [3.552, 1.296, 5.651], [1.809, 5.321, 6.67], [2.658, 9.979, 12.584], [9.44, 5.14, 6.219], [1.423, 5.681, 8.223], [2.34, 0.419, 6.285], [9.424, 5.822, 10.671], [8.935, 7.883, 5.551], [7.305, 10.165, 7.137], [1.625, 9.645, 10.12], [0.103, 0.183, 11.98], [4.047, 4.688, 8.364], [1.264, 8.144, 6.05], [5.156, 1.198, 7.669], [0.493, 4.634, 5.949], [6.158, 7.952, 9.496], [6.841, 10.289, 12.601], [9.428, 1.756, 10.165], [9.471, 5.82, 7.697], [0.996, 1.225, 5.88], [10.416, 8.448, 5.146], [4.679, 4.552, 13.512], [2.024, 6.709, 5.803], [6.22, 2.295, 5.541], [6.49, 9.203, 6.089], [7.465, 2.416, 7.857], [5.609, 8.139, 6.944], [10.4, 6.915, 9.928], [2.268, 9.375, 5.763], [1.221, 2.933, 10.064], [5.518, 10.246, 5.354], [4.436, 5.049, 22.282], [9.164, 7.186, 14.118], [6.92, 10.298, 20.514], [8.395, 3.299, 21.901], [5.405, 7.828, 14.75], [2.524, 7.19, 17.311], [0.008, 6.802, 16.549], [1.67, 3.295, 20.515], [4.438, 8.547, 22.278], [6.917, 3.3, 20.518], [9.642, 3.307, 20.314], [4.438, 1.548, 22.279], [3.46, 6.902, 13.586], [5.805, 5.049, 20.808], [4.395, 10.3, 20.321], [5.613, 3.366, 16.612], [10.03, 5.601, 12.112], [1.67, 6.795, 20.517], [1.996, 1.543, 22.329], [9.69, 1.55, 22.267], [5.555, 1.547, 18.598], [0.557, 5.046, 20.8], [0.269, 8.573, 18.628], [7.25, 8.55, 22.33], [1.995, 5.043, 22.33], [8.454, 2.098, 17.55], [0.812, 3.447, 16.581], [2.693, 9.91, 17.474], [1.606, 5.429, 16.826], [0.56, 8.544, 20.798], [4.392, 6.801, 20.323], [5.555, 8.466, 18.734], [-0.236, 10.125, 16.552], [4.806, 6.282, 16.086], [9.943, 3.25, 18.115], [3.147, 4.934, 18.047], [4.38, 6.679, 18.085], [0.56, 1.545, 20.797], [7.251, 1.548, 22.328], [7.305, 2.014, 14.637], [8.641, 5.18, 17.408], [4.506, 10.309, 17.848], [4.195, 0.506, 14.208], [1.996, 8.546, 22.329], [3.116, 2.193, 17.451], [6.919, 6.798, 20.519], [1.673, 10.296, 20.512], [8.491, 5.972, 15.448], [7.342, -0.166, 17.217], [9.38, 4.319, 14.459], [9.688, 5.051, 22.274], [4.447, 3.339, 18.288], [9.69, 8.547, 22.27], [8.396, 6.797, 21.902], [4.39, 3.304, 20.324], [9.643, 6.799, 20.313], [7.248, 5.048, 22.332], [3.141, 3.294, 21.908], [8.396, 10.297, 21.899], [5.807, 1.548, 20.807], [9.646, 10.299, 20.313], [3.142, 10.294, 21.905], [5.193, 8.825, 16.558], [6.8, 1.686, 16.478], [3.812, 9.162, 14.611], [9.48, 6.792, 18.305], [3.142, 6.794, 21.908], [5.808, 8.549, 20.807], [9.27, 10.374, 18.148], [0.448, 5.133, 18.63], [5.567, 5.147, 18.704], [1.234, 8.787, 16.774], [6.833, 8.617, 17.299], [2.686, 1.633, 14.638], [2.974, 4.328, 15.384], [0.298, 7.21, 13.694], [4.987, 0.774, 15.997], [0.161, 4.37, 13.168], [1.277, 8.303, 14.775], [1.058, 8.14, 12.315], [2.901, 5.219, 13.662], [6.825, 4.912, 14.756], [1.145, 5.622, 14.145], [8.137, 3.228, 13.617], [8.271, 8.356, 18.309], [2.584, 8.428, 13.588], [7.178, 7.466, 15.956], [6.155, 6.765, 13.129], [0.171, 1.496, 18.709], [2.318, 2.651, 15.988], [4.982, 4.583, 15.453], [9.81, 2.706, 12.618]]}, "run_times": ["melt and quench of 2 cells with the learned potential PET-MAD, 64 runs (164 atoms): 2,020 to 6,448 s each on 4 vCPUs (AMD EPYC, Intel Xeon).", "r²SCAN relaxation, 128 runs (164 atoms): 102 to 666 s each on 16 vCPUs (AMD EPYC, Intel Xeon).", "HSE06 single point, 4 runs (164 atoms): 408 to 1,128 s each on 16 vCPUs (AMD EPYC, Intel Xeon)."]}